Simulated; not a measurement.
{"formula": "ScPd6Zn", "space_group": "P4/mmm", "property": "orbital make-up of the electronic states", "method": {"name": "r²SCAN, with Löwdin's projections of the states", "program": "our DFT code", "known_error": "In our tests on 61 crystals, our DFT code and VASP agreed within 0.05 eV on a centre and 1 point on a share nine times in ten, but another choice of orbitals often changes a share by 10 to 60% of itself, and typically moves a centre by 0.1 eV, or by 0.3 for an early metal's d and 0.7 for a metal's p."}, "notes": ["Our DFT code projects the states on free atoms' orbitals, made orthogonal by Löwdin's method, and our own script averages over energy, so counts and shares are approximate.", "A shell's centre is the mean energy of the middle 80% of its filled states, over all its element's atoms, and its marks are the means around their 10% and 90% points. Its count includes its share of the bonds, so a formally empty shell has one too.", "In our tests against measurement (in arXiv:1505.05245 and arXiv:2007.11150), r²SCAN put the d states of Zn and Cd 1.6 to 3.2 eV too high.", "Energies are from the Fermi level, and states are counted down to −12 eV, or −17 for Sc 3d and Zn 3d. A shell may have gaps between its marks, so its centre is a mean and needn't be a level. Weight in a distant band can pull a mark far out, and the centre too.", "Densities of states are of both spins, and are converged to about 5%, except beside narrow peaks and in dips. Those at the Fermi level are averaged over about 0.1 eV, so beside a steep edge they take in its tail.", "The rest of the states lies in shells that aren't named, such as most elements' outer s, or in no orbital, as between the atoms. Most metals' empty p shells aren't projected on, so their neighbours' counts and shares take in part of that weight.", "The d shell of Sc is wide enough to take in part of the neighbours' states, so its weight in the filled states and at the Fermi level can be too high."], "values": {"filled_shells": {"Sc 3d": {"electrons_per_atom": 1.7, "centre_eV": -2.56, "lower_mark_eV": -4.5, "upper_mark_eV": -0.5}, "Pd 4d": {"electrons_per_atom": 9.4, "centre_eV": -2.65, "lower_mark_eV": -4.4, "upper_mark_eV": -0.8}, "Zn 3d": {"electrons_per_atom": 10.0, "centre_eV": -6.94, "lower_mark_eV": -7.0, "upper_mark_eV": -6.4}}, "states_at_the_fermi_level_per_eV_per_atom": 0.77, "mean_states_per_eV_per_atom_in_ranges_from_the_fermi_level": {"−1.5 to 0 eV": 1.23, "−0.3 to 0 eV": 1.03, "0 to 0.3 eV": 0.51, "0 to 1.5 eV": 0.25}, "shares_at_the_fermi_level_percent": {"Pd 4d": 77, "Sc 3d": 6, "the rest": 17}, "states_at_the_fermi_level_per_eV_per_atom_of_its_element": {"Sc 3d": 0.35, "Pd 4d": 0.79, "Zn 3d": 0.012}}, "structure": {"cell": {"a": 5.547, "c": 3.933}, "sites": [["Sc", "1a", 0, 0, 0], ["Pd", "2f", 0, 0.5, 0], ["Pd", "4k", 0.2545, 0.2545, 0.5], ["Zn", "1c", 0.5, 0.5, 0]], "relaxed_in": "r²SCAN", "starting_structure": "a calculated one from the Alexandria database"}, "ground_state": {"method": "r²SCAN", "program": "our DFT code", "energy_above_hull_meV_per_atom": 26, "magnetic_order": "none"}, "notes_on_the_results": {"notes": ["Within 1.5 eV of the Fermi level the density of states, per eV and atom and averaged over about 0.1 eV, is highest (2.20) at the lower end of that range. Within 1.5 eV of the Fermi level it is lowest (0.14) at +0.95 eV."]}, "run_times": {"this_property": ["Our DFT code, r²SCAN single point with density of states (8 atoms, 441 k-points, 2,448-point k-mesh for the density of states): 17 s on 16 vCPUs (AMD EPYC)."]}}